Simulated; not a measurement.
{"formula": "NaMg3Si4O11F", "space_group": "C2", "property": "Bader charges", "method": {"name": "r²SCAN, with Bader's analysis of the density", "program": "our DFT code", "known_error": "In our tests on over 100 crystals, our DFT code's and VASP's mean charges of an element differed by 0.01 e in the median, and by about 0.3 e at most, in perchlorates, where our DFT code's match a calculation with all the electrons."}, "notes": ["A Bader charge is not an oxidation state: in a salt it's usually smaller, and in an alloy it also counts how the atoms share the space.", "Our own script averages the atoms' charges, and gives any maximum of the density on a bond between two like atoms of a non-metal or metalloid to those atoms.", "The remaining notes are on the crystal's structure and ground state.", "The gap in r²SCAN is typically 20 to 30% too narrow, by our tests."], "values": {"mean_charges_e": {"Na": 0.9, "Mg": 1.77, "Si": 3.33, "O": -1.69, "F": -0.91}, "mean_basin_volumes_Å3": {"Na": 8.9, "Mg": 4.7, "Si": 2.8, "O": 15.8, "F": 15.1}}, "structure": {"cell": {"a": 9.654, "b": 17.875, "c": 5.298, "beta": 101.81}, "sites": [["Na", "2a", 0, -0.0008, 0], ["Na", "2b", 0, 0.2256, 0.5], ["Mg", "2a", 0, 0.4721, 0], ["Mg", "2a", 0, 0.6428, 0], ["Mg", "2a", 0, 0.8208, 0], ["Mg", "2b", 0, 0.552, 0.5], ["Mg", "2b", 0, 0.7306, 0.5], ["Mg", "2b", 0, 0.9091, 0.5], ["Si", "4c", 0.2073, 0.4001, 0.7304], ["Si", "4c", 0.2116, 0.0567, 0.7173], ["Si", "4c", 0.2159, 0.3153, 0.2356], ["Si", "4c", 0.2182, 0.1446, 0.221], ["O", "4c", 0.1117, 0.645, 0.711], ["O", "4c", 0.1143, 0.8139, 0.7088], ["O", "4c", 0.1158, 0.5576, 0.2138], ["O", "4c", 0.1229, 0.4776, 0.7245], ["O", "4c", 0.1235, 0.8974, 0.2177], ["O", "4c", 0.1417, 0.9772, 0.7027], ["O", "4c", 0.1479, 0.3502, 0.4664], ["O", "4c", 0.1473, 0.3579, 0.9687], ["O", "4c", 0.154, 0.2294, 0.2088], ["O", "4c", 0.1548, 0.1052, 0.4494], ["O", "4c", 0.1558, 0.1061, 0.944], ["F", "4c", 0.1039, 0.7295, 0.2036]], "relaxed_in": "r²SCAN", "starting_structure": "a calculated one from the Materials Project"}, "ground_state": {"method": "r²SCAN", "program": "our DFT code", "energy_above_hull_meV_per_atom": 0, "magnetic_order": "none"}, "run_times": {"this_property": ["Our DFT code, r²SCAN single point with Bader charges (40 atoms, 105 k-points): 38 s on 16 vCPUs (Intel Xeon)."]}}